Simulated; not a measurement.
{"series": "HfO2 with n Sr on cation sites and 2n Ta on cation sites, in a cell of 32 formula units, stress-free", "what_changes": "the number n", "about": "These values are gathered from the members' own records, and the series may have further members that aren't given here. A pair of members is compared in the methods that have both. The methods disagree on it if two put it in opposite orders, each by more than any stated margin, and it's otherwise too close to tell if one is within that margin. Signs are counted likewise. A percentage is null where the mean size is within the margin. Agreement between methods doesn't show that they're right.", "quantities": [{"quantity": "the monoclinic (P2₁/c) phase's energy over the polar phase's, in meV per formula unit", "methods_and_checks": ["DFT, from structures that the learned potential PET-MAD proposed. Each semilocal functional has its own relaxations, and any other method is a single point on those of r²SCAN+rVV10. The nearest checks against measurements follow, for r²SCAN+rVV10. The tetragonal phase's energy over the monoclinic's at 0 K, against the heats of that change in hot HfO2 and ZrO2: 28% too high on 2 values (mark 30%); the change is 98% off. This missed our marks. Whether the dopants with which one lab found a high remanent polarisation (Y, La, Sr, Ba, Nd, Sm and Er) favour polar over monoclinic HfO2, at 6.25%, more than those with a low one (Al, Ga, In, Mg, Co and Ni): 42 of 42 pairs go the right way. This met our marks. The order within either group wasn't tested. Which way HfO2's phases move with more Y, Sr, Ba, Mg or Ce, against experiment: 5 of 6 go the right way. This met our marks. The wrong one is Mg's."], "members": [{"member": "n = 0 (Hf32O64)", "r²SCAN+rVV10": -44.2, "r²SCAN": -61.7, "PBEsol": -60.8, "LDA": -49.6, "HSE06": -69.3, "RPA@r²SCAN": -45.1}, {"member": "n = 1 (Hf29Ta2SrO64)", "r²SCAN+rVV10": -38.1, "r²SCAN": -54.6, "PBEsol": -54.5, "LDA": -43.4, "HSE06": -62.5}, {"member": "n = 2 (Hf26Ta4Sr2O64)", "r²SCAN+rVV10": -54.8, "r²SCAN": -69.3, "PBEsol": -69.1, "LDA": -58.6, "HSE06": -77.0}], "agreement": {"margin": 2.0, "all methods": {"on_each_member's_sign": {"agree": 3, "disagree": 0}, "on_each_pair's_order": {"agree": 3, "disagree": 0}}, "r²SCAN against r²SCAN+rVV10": {"on_each_member's_sign": {"agree": 3, "disagree": 0}, "on_each_pair's_order": {"agree": 3, "disagree": 0}, "mean_difference": -16.2, "mean_absolute_difference_as_percent_of_the_mean_size": 35.4, "mean_absolute_difference_in_changes_between_members_as_percent_of_their_mean_size": 18.0}, "PBEsol against r²SCAN+rVV10": {"on_each_member's_sign": {"agree": 3, "disagree": 0}, "on_each_pair's_order": {"agree": 3, "disagree": 0}, "mean_difference": -15.8, "mean_absolute_difference_as_percent_of_the_mean_size": 34.5, "mean_absolute_difference_in_changes_between_members_as_percent_of_their_mean_size": 13.8}, "LDA against r²SCAN+rVV10": {"on_each_member's_sign": {"agree": 3, "disagree": 0}, "on_each_pair's_order": {"agree": 3, "disagree": 0}, "mean_difference": -4.83, "mean_absolute_difference_as_percent_of_the_mean_size": 10.6, "mean_absolute_difference_in_changes_between_members_as_percent_of_their_mean_size": 9.6}, "HSE06 against r²SCAN+rVV10": {"on_each_member's_sign": {"agree": 3, "disagree": 0}, "on_each_pair's_order": {"agree": 3, "disagree": 0}, "mean_difference": -23.9, "mean_absolute_difference_as_percent_of_the_mean_size": 52.3, "mean_absolute_difference_in_changes_between_members_as_percent_of_their_mean_size": 17.4}}}, {"quantity": "the tetragonal (P4₂/nmc) phase's energy over the polar phase's, in meV per formula unit", "methods_and_checks": ["DFT, from structures that the learned potential PET-MAD proposed. Each semilocal functional has its own relaxations, and any other method is a single point on those of r²SCAN+rVV10. The nearest checks against measurements follow, for r²SCAN+rVV10. The tetragonal phase's energy over the monoclinic's at 0 K, against the heats of that change in hot HfO2 and ZrO2: 28% too high on 2 values (mark 30%); the change is 98% off. This missed our marks. Whether the dopants with which one lab found a high remanent polarisation (Y, La, Sr, Ba, Nd, Sm and Er) favour polar over monoclinic HfO2, at 6.25%, more than those with a low one (Al, Ga, In, Mg, Co and Ni): 42 of 42 pairs go the right way. This met our marks. The order within either group wasn't tested. Which way HfO2's phases move with more Y, Sr, Ba, Mg or Ce, against experiment: 5 of 6 go the right way. This met our marks. The wrong one is Mg's."], "members": [{"member": "n = 0 (Hf32O64)", "r²SCAN+rVV10": 81.3, "r²SCAN": 82.7, "PBEsol": 75.3, "LDA": 68.3, "HSE06": 77.2, "RPA@r²SCAN": 74.4}, {"member": "n = 1 (Hf29Ta2SrO64)", "note": "Its own record lists a doubt. The cell that is listed as tetragonal is so only on average. It has distorted with the cell's own period, and only 34% of the Hf and Zr that could have eight bonds keep them. An undistorted tetragonal phase would lie higher.", "r²SCAN+rVV10": 48.2, "r²SCAN": 48.7, "PBEsol": 44.6, "LDA": 40.9, "HSE06": 44.0}, {"member": "n = 2 (Hf26Ta4Sr2O64)", "note": "Its own record lists a doubt. The cell that is listed as tetragonal is so only on average. It has distorted with the cell's own period, and only 38% of the Hf and Zr that could have eight bonds keep them. An undistorted tetragonal phase would lie higher. In LDA, the tetragonal phase distorted past our own limits for counting it as that phase.", "r²SCAN+rVV10": 13.6, "r²SCAN": 16.9, "PBEsol": 12.4, "HSE06": 15.9}], "agreement": {"margin": 2.0, "all methods": {"on_each_member's_sign": {"agree": 3, "disagree": 0}, "on_each_pair's_order": {"agree": 3, "disagree": 0}}, "r²SCAN against r²SCAN+rVV10": {"on_each_member's_sign": {"agree": 3, "disagree": 0}, "on_each_pair's_order": {"agree": 3, "disagree": 0}, "mean_difference": 1.73, "mean_absolute_difference_as_percent_of_the_mean_size": 3.6, "mean_absolute_difference_in_changes_between_members_as_percent_of_their_mean_size": 4.1}, "PBEsol against r²SCAN+rVV10": {"on_each_member's_sign": {"agree": 3, "disagree": 0}, "on_each_pair's_order": {"agree": 3, "disagree": 0}, "mean_difference": -3.6, "mean_absolute_difference_as_percent_of_the_mean_size": 7.5, "mean_absolute_difference_in_changes_between_members_as_percent_of_their_mean_size": 7.1}, "HSE06 against r²SCAN+rVV10": {"on_each_member's_sign": {"agree": 3, "disagree": 0}, "on_each_pair's_order": {"agree": 3, "disagree": 0}, "mean_difference": -2.0, "mean_absolute_difference_as_percent_of_the_mean_size": 7.4, "mean_absolute_difference_in_changes_between_members_as_percent_of_their_mean_size": 9.6}, "LDA against r²SCAN+rVV10": {"on_each_member's_sign": {"agree": 2, "disagree": 0}, "on_each_pair's_order": {"agree": 1, "disagree": 0}, "mean_difference": -10.2, "mean_absolute_difference_as_percent_of_the_mean_size": 15.7, "mean_absolute_difference_in_changes_between_members_as_percent_of_their_mean_size": 17.2}}}, {"quantity": "the polar phase's gap, in eV", "methods_and_checks": ["DFT, from structures that the learned potential PET-MAD proposed. Each semilocal functional has its own relaxations, and any other method is a single point on those of r²SCAN+rVV10. The gap counts a defect's level. The nearest checks against measurements follow. The HSE06 gap, against a film of Hf0.5Zr0.5O2: 6% too high on 1 value (mark 10%). This met our marks."], "members": [{"member": "n = 0 (Hf32O64)", "r²SCAN+rVV10": 4.98, "r²SCAN": 4.98, "PBEsol": 4.38, "LDA": 4.37, "HSE06": 6.14, "G₀W₀@r²SCAN": 6.47}, {"member": "n = 1 (Hf29Ta2SrO64)", "r²SCAN+rVV10": 4.14, "r²SCAN": 4.16, "PBEsol": 3.65, "LDA": 3.64, "HSE06": 5.29}, {"member": "n = 2 (Hf26Ta4Sr2O64)", "r²SCAN+rVV10": 4.07, "r²SCAN": 4.11, "PBEsol": 3.6, "LDA": 3.56, "HSE06": 5.2}], "agreement": {"margin": 0.03, "all methods": {"on_each_member's_sign": {"agree": 3, "disagree": 0}, "on_each_pair's_order": {"agree": 3, "disagree": 0}}, "r²SCAN against r²SCAN+rVV10": {"on_each_member's_sign": {"agree": 3, "disagree": 0}, "on_each_pair's_order": {"agree": 3, "disagree": 0}, "mean_difference": 0.02, "mean_absolute_difference_as_percent_of_the_mean_size": 0.5, "mean_absolute_difference_in_changes_between_members_as_percent_of_their_mean_size": 4.4}, "PBEsol against r²SCAN+rVV10": {"on_each_member's_sign": {"agree": 3, "disagree": 0}, "on_each_pair's_order": {"agree": 3, "disagree": 0}, "mean_difference": -0.52, "mean_absolute_difference_as_percent_of_the_mean_size": 11.8, "mean_absolute_difference_in_changes_between_members_as_percent_of_their_mean_size": 14.3}, "LDA against r²SCAN+rVV10": {"on_each_member's_sign": {"agree": 3, "disagree": 0}, "on_each_pair's_order": {"agree": 3, "disagree": 0}, "mean_difference": -0.54, "mean_absolute_difference_as_percent_of_the_mean_size": 12.3, "mean_absolute_difference_in_changes_between_members_as_percent_of_their_mean_size": 12.1}, "HSE06 against r²SCAN+rVV10": {"on_each_member's_sign": {"agree": 3, "disagree": 0}, "on_each_pair's_order": {"agree": 3, "disagree": 0}, "mean_difference": 1.15, "mean_absolute_difference_as_percent_of_the_mean_size": 26.1, "mean_absolute_difference_in_changes_between_members_as_percent_of_their_mean_size": 3.3}}}, {"quantity": "the barrier to uniform reversal by the tetragonal structure, in meV per formula unit", "methods_and_checks": ["DFT, from structures that the learned potential PET-MAD proposed. Each semilocal functional has its own relaxations, and any other method is a single point on those of r²SCAN+rVV10. A barrier is its top over the starting state, so it leaves out the larger climb from any lower structure on the way. Barriers have no measured values. The nearest checks against measurements follow, for r²SCAN+rVV10. The steepest slope of a uniform reversal's energy against its polarisation, on the route where it's least, against the coercive fields along c of (111) HfO2 films with Ce, Y or Zr: 7.7 times as large on 5 values (mark 50%). This missed our marks. Films switch by nuclei and moving walls."], "members": [{"member": "n = 0 (Hf32O64)", "r²SCAN+rVV10": 85.6, "r²SCAN": 84.6, "PBEsol": 79.8, "LDA": 78.9, "HSE06": 80.2, "RPA@r²SCAN": 83.9}, {"member": "n = 1 (Hf29Ta2SrO64)", "r²SCAN": 69.2, "PBEsol": 66.6, "LDA": 66.0, "HSE06": 65.0}, {"member": "n = 2 (Hf26Ta4Sr2O64)", "r²SCAN+rVV10": 60.6, "r²SCAN": 57.7, "PBEsol": 56.6, "LDA": 55.9, "HSE06": 58.2}]}, {"quantity": "the barrier to uniform reversal across the cation planes, in meV per formula unit", "methods_and_checks": ["DFT, from structures that the learned potential PET-MAD proposed. Each semilocal functional has its own relaxations, and any other method is a single point on those of r²SCAN+rVV10. A barrier is its top over the starting state, so it leaves out the larger climb from any lower structure on the way. Barriers have no measured values. The nearest checks against measurements follow, for r²SCAN+rVV10. The steepest slope of a uniform reversal's energy against its polarisation, on the route where it's least, against the coercive fields along c of (111) HfO2 films with Ce, Y or Zr: 7.7 times as large on 5 values (mark 50%). This missed our marks. Films switch by nuclei and moving walls."], "members": [{"member": "n = 0 (Hf32O64)", "r²SCAN+rVV10": 167.7, "r²SCAN": 182.0, "PBEsol": 170.5, "LDA": 166.2, "HSE06": 200.1, "RPA@r²SCAN": 180.2}, {"member": "n = 1 (Hf29Ta2SrO64)", "r²SCAN+rVV10": 158.3, "r²SCAN": 170.4, "PBEsol": 157.6, "LDA": 154.8, "HSE06": 186.5}, {"member": "n = 2 (Hf26Ta4Sr2O64)", "r²SCAN+rVV10": 149.8, "r²SCAN": 161.0, "PBEsol": 148.2, "LDA": 146.3, "HSE06": 176.7}], "agreement": {"margin": 2.0, "all methods": {"on_each_member's_sign": {"agree": 3, "disagree": 0}, "on_each_pair's_order": {"agree": 3, "disagree": 0}}, "r²SCAN against r²SCAN+rVV10": {"on_each_member's_sign": {"agree": 3, "disagree": 0}, "on_each_pair's_order": {"agree": 3, "disagree": 0}, "mean_difference": 12.5, "mean_absolute_difference_as_percent_of_the_mean_size": 7.9, "mean_absolute_difference_in_changes_between_members_as_percent_of_their_mean_size": 17.3}, "PBEsol against r²SCAN+rVV10": {"on_each_member's_sign": {"agree": 3, "disagree": 0}, "on_each_pair's_order": {"agree": 3, "disagree": 0}, "mean_difference": 0.167, "mean_absolute_difference_as_percent_of_the_mean_size": 1.1, "mean_absolute_difference_in_changes_between_members_as_percent_of_their_mean_size": 24.6}, "LDA against r²SCAN+rVV10": {"on_each_member's_sign": {"agree": 3, "disagree": 0}, "on_each_pair's_order": {"agree": 3, "disagree": 0}, "mean_difference": -2.83, "mean_absolute_difference_as_percent_of_the_mean_size": 1.8, "mean_absolute_difference_in_changes_between_members_as_percent_of_their_mean_size": 11.2}, "HSE06 against r²SCAN+rVV10": {"on_each_member's_sign": {"agree": 3, "disagree": 0}, "on_each_pair's_order": {"agree": 3, "disagree": 0}, "mean_difference": 29.2, "mean_absolute_difference_as_percent_of_the_mean_size": 18.4, "mean_absolute_difference_in_changes_between_members_as_percent_of_their_mean_size": 30.7}}}, {"quantity": "the barrier on the lowest free path found, in meV per formula unit", "methods_and_checks": ["DFT, from structures that the learned potential PET-MAD proposed. Each semilocal functional has its own relaxations, and any other method is a single point on those of r²SCAN+rVV10. A barrier is its top over the starting state, so it leaves out the larger climb from any lower structure on the way. On a free path the rows of atoms needn't reverse in step, so its barrier depends on the cell's size. The main method is r²SCAN+rVV10. The other methods have only the saddle that is highest in the main one. Barriers have no measured values. The nearest checks against measurements follow, for r²SCAN+rVV10. The steepest slope of a uniform reversal's energy against its polarisation, on the route where it's least, against the coercive fields along c of (111) HfO2 films with Ce, Y or Zr: 7.7 times as large on 5 values (mark 50%). This missed our marks. Films switch by nuclei and moving walls."], "members": [{"member": "n = 0 (Hf32O64)", "r²SCAN+rVV10": 60.9, "r²SCAN": 65.4, "PBEsol": 60.0, "LDA": 59.7}, {"member": "n = 1 (Hf29Ta2SrO64)", "r²SCAN+rVV10": 58.5, "PBEsol": 57.3, "LDA": 57.1}, {"member": "n = 2 (Hf26Ta4Sr2O64)", "note": "Its own record lists a doubt. In LDA no saddle was found near the free path's top, so it has no value there. The structure found as the free path's top lies no higher than an end of its path in HSE06 (3.4 meV per formula unit), so it's no top there, and isn't given as a barrier. The free path's top lies at 0.50 eV a cell in PET-MAD and 1.13 in r²SCAN+rVV10, where an atom has moved 0.19 Å from the path. So the search is a poor guide here, and it wasn't tested that this saddle still joins the two states.", "r²SCAN+rVV10": 35.1, "r²SCAN": 16.8, "PBEsol": 35.0}]}, {"quantity": "the polarisation that reverses by the tetragonal structure, in μC/cm²", "methods_and_checks": ["DFT, from structures that the learned potential PET-MAD proposed. Each semilocal functional has its own relaxations, and any other method is a single point on those of r²SCAN+rVV10. The nearest checks against measurements follow, for r²SCAN+rVV10. The polarisation by the tetragonal route, against spontaneous ones inferred from Y-doped HfO2 films: 12% off on 3 values (mark 20%). This met our marks. That polarisation, against √3 times the remanent one of (111) HfO2 films with Ce, Y or Zr: 2.1 times as large on 5 values (mark 20%); the changes are 46% off; 2 of 2 go the right way. This missed our marks. A remanent value counts only the part of a film that is polar and switches."], "members": [{"member": "n = 0 (Hf32O64)", "r²SCAN+rVV10": 53.9, "r²SCAN": 52.2, "PBEsol": 54.4, "LDA": 56.9}, {"member": "n = 1 (Hf29Ta2SrO64)", "r²SCAN+rVV10": 53.9, "r²SCAN": 51.7, "PBEsol": 54.1, "LDA": 56.7}, {"member": "n = 2 (Hf26Ta4Sr2O64)", "r²SCAN+rVV10": 50.9, "r²SCAN": 48.2, "PBEsol": 51.2, "LDA": 54.0}], "agreement": {"margin": 0.3, "all methods": {"on_each_member's_sign": {"agree": 3, "disagree": 0}, "on_each_pair's_order": {"agree": 2, "disagree": 0, "too_close_to_tell": 1}}, "r²SCAN against r²SCAN+rVV10": {"on_each_member's_sign": {"agree": 3, "disagree": 0}, "on_each_pair's_order": {"agree": 2, "disagree": 0, "too_close_to_tell": 1}, "mean_difference": -2.2, "mean_absolute_difference_as_percent_of_the_mean_size": 4.2, "mean_absolute_difference_in_changes_between_members_as_percent_of_their_mean_size": 33.3}, "PBEsol against r²SCAN+rVV10": {"on_each_member's_sign": {"agree": 3, "disagree": 0}, "on_each_pair's_order": {"agree": 2, "disagree": 0, "too_close_to_tell": 1}, "mean_difference": 0.333, "mean_absolute_difference_as_percent_of_the_mean_size": 0.6, "mean_absolute_difference_in_changes_between_members_as_percent_of_their_mean_size": 10.0}, "LDA against r²SCAN+rVV10": {"on_each_member's_sign": {"agree": 3, "disagree": 0}, "on_each_pair's_order": {"agree": 2, "disagree": 0, "too_close_to_tell": 1}, "mean_difference": 2.97, "mean_absolute_difference_as_percent_of_the_mean_size": 5.6, "mean_absolute_difference_in_changes_between_members_as_percent_of_their_mean_size": 10.0}}}, {"quantity": "the polarisation that reverses across the cation planes, in μC/cm²", "methods_and_checks": ["DFT, from structures that the learned potential PET-MAD proposed. Each semilocal functional has its own relaxations, and any other method is a single point on those of r²SCAN+rVV10. The nearest checks against measurements follow, for r²SCAN+rVV10. The polarisation by the tetragonal route, against spontaneous ones inferred from Y-doped HfO2 films: 12% off on 3 values (mark 20%). This met our marks. That polarisation, against √3 times the remanent one of (111) HfO2 films with Ce, Y or Zr: 2.1 times as large on 5 values (mark 20%); the changes are 46% off; 2 of 2 go the right way. This missed our marks. A remanent value counts only the part of a film that is polar and switches."], "members": [{"member": "n = 0 (Hf32O64)", "r²SCAN+rVV10": 68.2, "r²SCAN": 69.3, "LDA": 67.4}, {"member": "n = 1 (Hf29Ta2SrO64)", "r²SCAN": 69.2, "PBEsol": 67.6, "LDA": 67.2}, {"member": "n = 2 (Hf26Ta4Sr2O64)", "r²SCAN+rVV10": 72.7, "r²SCAN": 74.2, "PBEsol": 72.3, "LDA": 71.9}]}]}